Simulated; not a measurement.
{"material": "amorphous Zn₆₉W₁₉Sn₁₂ oxide", "nominal_atomic_percent": {"O": 60.0, "Sn": 4.8, "W": 7.6, "Zn": 27.6}, "how_its_cells_were_made": "The learned potential PET-MAD-S 1.6 cooled 6 melts of about 101 atoms (starting temperature 2300 to 3800 K) at 51 to 83 K/ps, with its pressure corrected to DFT's, to 45% of their starting temperature, and then to 300 K in a few ps. VASP, in r²SCAN+rVV10 without spin, then relaxed each glass's atoms and volume at 0 K. Springs kept the hot anions from pairing. So fast a quench leaves more disorder than a real glass has, and the composition may really crystallise or unmix.", "cell": "Number 3 of 6. One cell's values scatter about the glass's.", "atoms_in_the_cell": {"O": 62, "Sn": 5, "W": 8, "Zn": 28}, "structure": {"method": "A learned potential's quench, last relaxed in r²SCAN+rVV10 by our DFT code.", "cubic_cell_side_angstrom": 10.882, "positions_angstrom": {"O": [[8.91, 1.36, 3.46], [7.21, 9.96, 3.32], [1.63, 8.38, 2.95], [7.64, 2.21, 1.14], [4.07, 5.72, 0.87], [0.7, 1.61, 7.85], [3.36, 2.71, 7.91], [4.32, 9.32, 9.79], [4.04, 9.79, 4.11], [6.3, 4.6, 2.5], [0.47, 9.86, 5.78], [2.03, 4.2, 5.25], [3.64, 7.04, 3.73], [3.05, 9.91, 1.37], [4.31, 5.22, 9.09], [9.95, 3.48, 0.93], [10.41, 3.37, 5.18], [3.68, 3.99, 3.2], [5.95, 0.76, 6.1], [2.36, 0.84, 10.51], [2.19, 7.57, 6.29], [10.4, 7.56, 1.49], [10.36, 7.92, 8.16], [6.6, 9.59, 8.36], [9.15, 10.41, 1.56], [1.72, 9.78, 8.36], [3.58, 1.41, 3.09], [4.1, 2.39, 5.42], [10.14, 5.95, 10.11], [9.29, 5.03, 3.14], [5.89, 7.19, 10.34], [1.57, 1.44, 5.1], [5.32, 1.04, 8.81], [7.44, 4.18, 4.9], [9.76, 5.15, 6.98], [8.61, 1.45, 6.54], [4.97, 8.24, 1.89], [5.12, 8.34, 6.56], [0.44, 9.53, 0.2], [9.46, 10.53, 8.4], [2.12, 7.62, 9.96], [0.22, 6.29, 4.83], [1.28, 5.55, 1.73], [7.53, 4.65, 10.48], [9.88, 3.26, 9.26], [7.62, 6.7, 1.97], [4.67, 2.51, 0.54], [7.32, 6.18, 7.78], [1.83, 3.74, 10.38], [4.62, 5.32, 6.2], [7.17, 6.83, 4.58], [1.28, 2.76, 2.92], [9.91, 8.8, 3.62], [6.22, 1.48, 3.14], [6.05, 3.25, 7.41], [6.58, 10.74, 0.72], [8.14, 9.08, 6.13], [8.3, 8.44, 10.41], [3.62, 0.21, 6.89], [1.34, 4.95, 7.56], [0.69, 10.83, 2.7], [7.98, 1.81, 9.59]], "Sn": [[1.66, 0.22, 6.75], [6.42, 9.13, 10.31], [9.59, 1.59, 8.21], [2.35, 9.74, 10.27], [3.98, 7.07, 5.68]], "W": [[8.56, 3.21, 10.76], [2.72, 2.76, 4.22], [3.52, 8.8, 2.76], [4.93, 1.87, 7.28], [0.27, 4.82, 5.93], [7.59, 5.45, 3.45], [7.59, 0.53, 2.39], [10.62, 9.48, 2.06]], "Zn": [[8.81, 6.84, 0.47], [8.1, 8.53, 4.29], [6.21, 5.56, 9.24], [6.93, 7.96, 7.17], [0.98, 8.25, 4.84], [10.79, 6.24, 2.88], [0.44, 4.62, 9.29], [5.78, 6.48, 1.35], [2.01, 2.17, 9.23], [9.91, 9.2, 9.7], [3.04, 5.64, 2.49], [7.48, 10.75, 6.95], [9.2, 6.39, 8.4], [3.91, 6.92, 10.13], [0.98, 3.67, 1.27], [1.4, 7.83, 8.03], [0.02, 1.49, 3.75], [0.82, 6.76, 0.23], [3.23, 1.17, 1.26], [5.23, 3.03, 2.34], [3.31, 4.62, 7.49], [4.6, 9.73, 7.87], [4.92, 0.62, 4.45], [6.07, 1.47, 10.53], [6.54, 4.91, 6.46], [3.8, 4.1, 10.65], [9.89, 9.3, 6.87], [8.51, 2.61, 5.05]]}}, "density": {"method": "The volume that VASP's r²SCAN+rVV10 gave after the learned potential's quench.", "known_error": "It was 4% from the measured density (root mean square) in 45 oxide glasses and dense films.", "g_per_cm3": 6.3}, "thermal_conductivity": {"method": "Calculated by the harmonic theory of Allen and Feldman, in r²SCAN+rVV10 without spin, by our plane-wave PAW DFT code. That relaxed the cell's atoms again at its volume, to 0.003 eV/Å, and found its force constants by perturbation theory, at 500 eV and Γ. They were interpolated to 4×4×4 wavevectors, with the long-ranged forces of the Born charges. A mode's diffusivity sums its couplings to the others by the heat flux, and we gave that sum's delta function a Gaussian's standard deviation of 0.93 meV, which is four spacings of the lower half of the modes. The modes have Bose–Einstein statistics, and the structure is frozen at every temperature. Anharmonicity, the long free paths of sound waves, any electrons' heat and a film's interfaces are left out.", "known_error": "It usually reads low, and it failed its check on films. For about 55 bulk oxide glasses at room temperature, it gave a median 0.8 of the measured value, and 0.65 to 1.1 for eight in ten. About a quarter of those were measured as diffusivities, which we multiplied by our own heat capacities. For 19 oxide and nitride films the median was 0.8 too, but that range was 0.5 to 1.6, and it predicted the changes between one laboratory's films no better than assuming none. In–Zn and In–Ga–Zn oxides read 0.45 to 0.75, and no oxide of Hf or Zr could be checked. Other temperatures are nearly unchecked, and the cold values can be much lower still, as Si₃N₄'s was at 100 K.", "at_300_k_w_per_m_k": 0.713, "along_x_y_and_z_at_300_k_w_per_m_k": [0.736, 0.676, 0.727], "by_temperature_w_per_m_k": {"100 K": 0.432, "150 K": 0.547, "200 K": 0.623, "250 K": 0.676, "300 K": 0.713, "400 K": 0.759, "500 K": 0.786, "600 K": 0.801}}, "dielectric_response": {"method": "Perturbation theory in r²SCAN+rVV10 by our DFT code, on a shifted 2×2×2 mesh, with the ions' part from the harmonic modes at Γ. One soft mode can dominate that part in a cell.", "known_error": "These weren't themselves checked against measurements. In 356 oxide cells both constants were a median 2% above those of a method in VASP, whose static constant erred by about 25% against measured oxides. That one was 1.6 to 1.8 times too high for five of nine films with much La or Zr, and only 0.4 to 0.6 of the four highest measured constants, those of Nb₂O₅, SrTa₂O₆, LaLuO₃ and a bismuth borate.", "electronic_dielectric_constant": 4.28, "static_dielectric_constant": 16.8, "mean_born_charges_e": {"O": -2.13, "Sn": 3.94, "W": 6.12, "Zn": 2.26}}, "run_times": ["r²SCAN+rVV10 relaxation, perturbation theory with a field and Allen–Feldman sums in our DFT code (103 atoms): 739 s on 16 vCPUs (AMD EPYC)."]}